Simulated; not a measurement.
{"formula": "SrCu3Fe4O12", "space_group": "Im-3", "property": "Bader charges", "method": {"name": "r²SCAN+U (U = 2.5 eV on Fe), with Bader's analysis of the density", "program": "our DFT code", "known_error": "In our tests on over 100 crystals, our DFT code's and VASP's mean charges of an element differed by 0.01 e in the median, and by about 0.3 e at most, in perchlorates, where our DFT code's match a calculation with all the electrons."}, "notes": ["A Bader charge is not an oxidation state: in a salt it's usually smaller, and in an alloy it also counts how the atoms share the space.", "Our own script averages the atoms' charges, and gives any maximum of the density on a bond between two like atoms of a non-metal or metalloid to those atoms.", "Electrons between the atoms, as in an electride, count as an atom's unless the density has a maximum there.", "The remaining notes are on the crystal's structure and ground state.", "r²SCAN binds monovalent Cu in oxides too weakly against divalent Cu and the metal, by about 0.1 eV for each Cu atom in our test against measurement. So it makes Cu₂O unstable against CuO and Cu, though the real one is stable.", "r²SCAN+U can choose the wrong magnetic order, or give one to a crystal that really has none."], "caution": "The crystal's structure or ground state is in some doubt; see the notes after the results.", "structure": {"cell": {"a": 7.387}, "sites": [["Sr", "2a", 0, 0, 0], ["Cu", "6b", 0, 0.5, 0.5], ["Fe", "8c", 0.25, 0.25, 0.25], ["O", "24g", 0, 0.1705, 0.3161]], "relaxed_in": "r²SCAN+U (U = 2.5 eV on Fe)", "starting_structure": "a calculated one from the Materials Project"}, "values": {"mean_charges_e": {"Sr": 1.6, "Cu": 1.33, "Fe": 1.94, "O": -1.11}, "mean_basin_volumes_Å3": {"Sr": 13.9, "Cu": 8.8, "Fe": 7.3, "O": 11.0}}, "ground_state": {"method": "r²SCAN+U", "program": "our DFT code", "energy_above_hull_meV_per_atom": 38, "magnetic_order": "antiferromagnetic"}, "notes_on_the_results": {"notes": ["The remaining notes are on the crystal's structure and ground state.", "In its magnetic order, a distortion strains the crystal by up to 0.5%, which is averaged out in the structure that is given.", "The crystal comes out as a metal with its U, which suits insulators: a U favours moments, and an order of charges or orbitals that would open a gap can be missed."]}, "run_times": {"this_property": ["Our DFT code, r²SCAN+U single point with Bader charges (40 atoms, 256 k-points, spin-polarised): 97 s on 16 vCPUs (Intel Xeon)."]}}